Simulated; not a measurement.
{"formula": "HgGa2S4", "space_group": "I-4", "property": "Bader charges", "method": {"name": "r²SCAN, with Bader's analysis of the density", "program": "our DFT code", "known_error": "In our tests on over 100 crystals, our DFT code's and VASP's mean charges of an element differed by 0.01 e in the median, and by about 0.3 e at most, in perchlorates, where our DFT code's match a calculation with all the electrons."}, "notes": ["A Bader charge is not an oxidation state: in a salt it's usually smaller, and in an alloy it also counts how the atoms share the space.", "Our own script averages the atoms' charges, and gives any maximum of the density on a bond between two like atoms of a non-metal or metalloid to those atoms.", "The values leave out spin–orbit coupling.", "The remaining notes are on the crystal's structure and ground state.", "The gap in r²SCAN is typically 20 to 30% too narrow, by our tests."], "caution": "The crystal's structure or ground state is in some doubt; see the notes after the results.", "values": {"mean_charges_e": {"Hg": 0.61, "Ga": 1.32, "S": -0.81}, "mean_basin_volumes_Å3": {"Hg": 24.1, "Ga": 12.6, "S": 27.7}}, "structure": {"cell": {"a": 5.588, "c": 10.26}, "sites": [["Hg", "2a", 0, 0, 0], ["Ga", "2b", 0, 0, 0.5], ["Ga", "2c", 0, 0.5, 0.25], ["S", "8g", 0.2306, 0.2269, 0.6365]], "relaxed_in": "r²SCAN", "starting_structure": "a measured one from the Crystallography Open Database"}, "ground_state": {"method": "r²SCAN", "program": "our DFT code", "energy_above_hull_meV_per_atom": 0, "magnetic_order": "none"}, "notes_on_the_results": {"notes": ["The remaining notes are on the crystal's structure and ground state.", "Learned potentials relaxed some other structures of this formula and put them higher, and DFT didn't calculate them, so one may still be lower."]}, "run_times": {"this_property": ["Our DFT code, r²SCAN single point with Bader charges (7 atoms, 245 k-points): 11 s on 4 vCPUs (AMD EPYC)."]}}